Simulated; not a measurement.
{"formula": "Sr2Pt4Ga3P", "space_group": "P-4m2", "property": "electric field gradients and quadrupole couplings", "method": {"name": "r²SCAN", "program": "dft", "known_error": "In our tests on 74 crystals, 83 quadrupole couplings of various elements lay typically 10% from the measured ones, and within 25% four times in five, though small ones can be far off."}, "notes": ["The gradients are for atoms at rest. Vzz is the tensor's principal value of largest size. A coupling is the size of eQVzz/h, for the isotope's tabulated quadrupole moment Q (Stone, IAEA, INDC(NDS)-0833, 2021). A site's number counts its element's sites in the structure's order.", "Spin–orbit coupling is left out, which can move the gradients at and beside Pt. In our tests it moved some heavy elements' by next to nothing, and Bi's in Bi₂Se₃ by over half."], "caution": "Some of these results are doubtful; see the notes after them.", "values": {"sites": {"Sr": {"Vzz_1e21_V_per_m2": -0.8, "asymmetry": 0.89, "isotope": "87Sr", "quadrupole_coupling_size_MHz": 5.9, "highest_NQR_line_MHz": 0.918}, "Pt1": {"Vzz_1e21_V_per_m2": null}, "Pt2": {"Vzz_1e21_V_per_m2": null}, "Pt3": {"Vzz_1e21_V_per_m2": null}, "Ga1": {"Vzz_1e21_V_per_m2": -2.38, "asymmetry": 0.0, "Vzz_axis": "along c", "isotope": "69Ga", "quadrupole_coupling_size_MHz": 9.85, "highest_NQR_line_MHz": 4.93}, "Ga2": {"Vzz_1e21_V_per_m2": -3.6, "asymmetry": 0.14, "Vzz_axis": "along c (towards a neighbouring Pt)", "isotope": "69Ga", "quadrupole_coupling_size_MHz": 14.9, "highest_NQR_line_MHz": 7.47}, "P": {"Vzz_1e21_V_per_m2": -3.06, "asymmetry": 0.0}}}, "structure": {"cell": {"a": 4.426, "c": 9.874}, "sites": [["Sr", "2g", 0, 0.5, 0.2542], ["Pt", "1a", 0, 0, 0], ["Pt", "1b", 0.5, 0.5, 0], ["Pt", "2g", 0, 0.5, 0.6141], ["Ga", "1c", 0.5, 0.5, 0.5], ["Ga", "2g", 0, 0.5, 0.8731], ["P", "1d", 0, 0, 0.5]], "relaxed_in": "r²SCAN", "starting_structure": "a calculated one from the Alexandria database"}, "ground_state": {"method": "r²SCAN", "program": "dft", "energy_above_hull_meV_per_atom": 64, "magnetic_order": "none"}, "notes_on_the_results": {"notes": ["In 10²¹ V/m², Vzz comes out as +18.3 (asymmetry 0.00) at Pt1, +19.1 (asymmetry 0.00) at Pt2 and +18.8 (asymmetry 0.03) at Pt3. That isn't given as a value, since it's what is left of large parts that cancel, on which our codes have disagreed.", "By Löwdin's projections, Ga1's p orbital along the axis of Vzz holds 0.78 electrons, and the two across it 0.66 each on average; Ga2's p orbital along the axis of Vzz holds 0.81 electrons, and the two across it 0.72 each on average. These counts move charge from anions to cations, so they compare only between sites with like neighbours, and to about 0.03 electron. In our tests an imbalance of under 0.2 electron followed the gradient poorly.", "At Sr and P, a coarser mesh of k-points may change the gradient by up to a quarter, or by 0.04 × 10²¹ V/m² where it is small.", "Where the asymmetry is near 1, Vzz's sign and axis say little."]}, "run_times": {"this_property": ["r²SCAN single point with electric field gradients (10 atoms, 2,028 k-points): 33 s on 16 vCPUs (AMD EPYC).", "r²SCAN single point with electric field gradients (10 atoms, 968 k-points): 55 s on 4 vCPUs (AMD EPYC).", "r²SCAN single point (10 atoms, 486 k-points): 38 s on 4 vCPUs (AMD EPYC).", "Together these used 15 vCPU-minutes."]}}